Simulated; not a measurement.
{"formula": "SnSe", "space_group": "Pnma", "property": "the formation energy and the cohesive energy", "method": {"name": "the RPA on formation and cohesion, starting from the crystal as relaxed in r²SCAN+rVV10", "program": "VASP 6.6.1", "as_run": ["VASP calculated the energy by the RPA, with exact exchange, on r²SCAN's orbitals, for the structure that r²SCAN+rVV10 relaxed, and moved no atom."], "by_quantity": ["formation energy: RPA; from white Sn", "cohesive energy: RPA"], "in_general": "Exact exchange plus correlation in the random-phase approximation (RPA), on r²SCAN's orbitals, for the relaxed crystal, its elements and most free atoms, without vibrations. It takes metals and magnets. In our tests it missed 41 measured formation enthalpies by 0.05 eV per atom on average, and r²SCAN by 0.07. Twelve light insulators' cohesive energies were 0.1 to 0.4 eV per atom below the measurements in Goldzak et al. (2022). VASP gives the exchange and correlation energies. In a second check, our DFT code repeats them for the crystal and most elements, but no free atom. Our own scripts combine and extrapolate runs with several cutoffs, k-meshes, boxes and frozen cores.", "caveats": ["The error is judged from the changes with the k-mesh and from tests against a second program. The cohesive energy's error also has an allowance for the free atoms, which is largest, and partly a guess, for an open d shell. Both errors leave out the RPA's own error.", "The RPA's orbitals, r²SCAN's and not PBEsol's, were chosen here partly because they matched measured energies and volumes slightly better, in tests that may have included this crystal."]}, "notes": ["VASP calculated the energy by the RPA, with exact exchange, on r²SCAN's orbitals, for the structure that r²SCAN+rVV10 relaxed, and moved no atom.", "The error is judged from the changes with the k-mesh and from tests against a second program. The cohesive energy's error also has an allowance for the free atoms, which is largest, and partly a guess, for an open d shell. Both errors leave out the RPA's own error. Between two forms of one formula the elements cancel, which usually leaves an error of 0.01 to 0.025 eV per atom. The calculations went as far as 24 k-points for SnSe."], "structure": {"cell": {"a": 11.528, "b": 4.121, "c": 4.576}, "sites": [["Sn", "4c", 0.1179, 0.25, 0.1161], ["Se", "4c", 0.3536, 0.25, 0.0145]], "relaxed_in": "r²SCAN+rVV10", "starting_structure": "a calculated one from the Materials Project"}, "values": {"formation_energy_by_the_RPA_in_eV_per_atom": "-0.51 (from white Sn)", "cohesive_energy_by_the_RPA_in_eV_per_atom": 3.33}, "notes_on_the_results": {"notes": ["Formation energy by the RPA: −0.51 ± 0.03 eV per atom, from white Sn (space group I4_1/amd) and trigonal Se (space group P3_121), whose energies were found beforehand. Solid Sn and Se are as r²SCAN+rVV10 relaxed them.", "r²SCAN+rVV10 itself gives a formation energy of −0.479 eV per atom, from grey Sn (space group Fd-3m).", "Cohesive energy by the RPA: 3.33 ± 0.06 eV per atom, from free atoms, without zero-point motion. For comparison, it gives 3.28 for white Sn and 2.37 for trigonal Se, in eV per atom.", "r²SCAN+rVV10 itself gives a cohesive energy of 3.56 eV per atom. All of these leave out spin–orbit coupling, which lowers a free atom of Sn, whose shell is open. That alone would make a measured cohesive energy lower, by up to about 0.21 eV per atom."], "on_the_method": {"uncertainty_of_the_calculation": {"formation energy": "0.03 eV per atom", "cohesive energy": "0.06 eV per atom"}}}, "run_times": {"this_calculation": ["Choice of k-meshes: 1 s on 4 vCPUs (Intel Xeon).", "VASP, r²SCAN ground state, 12 runs (8 atoms): from 13 s (6 k-points) to 4.5 min (432 k-points) on 16 vCPUs, summing to 8.7 min.", "VASP, RPA@r²SCAN total energy with its ground state (8 atoms, 6 k-points, 400 eV cutoff, all bands, 267 eV response cutoff): 27 min on 32 vCPUs (AMD EPYC).", "VASP, EXX@r²SCAN energy with its ground state, 2 runs (8 atoms, 9 k-points): 40 to 71 s each on 16 vCPUs (AMD EPYC).", "VASP, RPA@r²SCAN total energy at reduced cutoffs with its ground state (8 atoms, 6 k-points, 320 eV cutoff, bands to 220 eV, 150 eV response cutoff): 5.5 min on 16 vCPUs (AMD EPYC).", "VASP, RPA@r²SCAN total energy at reduced cutoffs with its ground state, 2 runs (8 atoms, 320 eV cutoff, bands to 220 eV, 150 eV response cutoff): 13 min (12 k-points) and 27 min (24 k-points) on 32 vCPUs (AMD EPYC).", "Together these used 40 vCPU-hours."]}}